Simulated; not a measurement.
{"formula": "MnTaO4", "space_group": "C2/m", "property": "altermagnetism and spin splitting", "method": {"name": "r²SCAN+U (U = 1.7 eV on Mn)", "program": "dft", "known_error": "Its classing of a given order agreed with a second analysis for all 137 antiferromagnets in our tests, so it is as sure as the calculated order and structure."}, "notes": ["In the calculated order, spins are opposed in all of the Mn–Mn pairs at 2.98 Å and in none at 3.83 Å. The real crystal's pattern can be another.", "The values leave out spin–orbit coupling.", "The remaining notes are on the crystal's structure and ground state.", "In our tests on oxides, the gap in r²SCAN with a U missed measured ones by 0.5 eV on average, and was about as often too wide as too narrow.", "r²SCAN+U can choose the wrong magnetic order, or give one to a crystal that really has none."], "caution": "The crystal's structure or ground state is in some doubt; see the notes after the results.", "structure": {"cell": {"a": 13.091, "b": 3.828, "c": 6.505, "beta": 109.33}, "sites": [["Mn", "4i", 0.1972, 0, 0.3207], ["Ta", "4i", 0.1019, 0, 0.7234], ["O", "4i", 0.05, 0, 0.3623], ["O", "4i", 0.144, 0, 0.0217], ["O", "4i", 0.251, 0, 0.6372], ["O", "4i", 0.371, 0, 0.3021]], "relaxed_in": "r²SCAN+U (U = 1.7 eV on Mn)", "starting_structure": "a calculated one from the Alexandria database"}, "values": {"is_altermagnet": false, "largest_spin_moment_within_a_sphere_μB": 3.25}, "ground_state": {"method": "r²SCAN+U", "program": "dft", "energy_above_hull_meV_per_atom": 23, "magnetic_order": "antiferromagnetic"}, "notes_on_the_results": {"notes": ["It isn't an altermagnet, since an inversion takes one spin's atoms to the other's, which makes the two spins' bands the same at every k-point. None of the orders that were searched is one.", "The remaining notes are on the crystal's structure and ground state.", "The crystal lies 23 meV per atom above another structure of this formula, one from the Materials Project in space group P-1."]}}